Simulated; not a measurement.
{"property": "hyperfine couplings of a paramagnetic defect, as ESR and ENDOR would see them", "host": "4H-SiC", "formula": "SiC", "defect": "Al on a site of Si next to Mg on a site of Si", "symbol": "Al_Si–Mg_Si", "charge": -1, "spin_S": "1", "lies_on": "the hexagonal site of Si and the quasi-cubic site of Si", "method": "Every coupling is calculated by DFT, and not measured, in the plane-wave PAW program VASP 6.6.1 (a patched build), with the tensors as in Szász, Hornos, Marsman and Gali (Phys. Rev. B 88, 075202). Each is under its method's name: the screened hybrid HSE06; DD-PBE0, an unscreened hybrid with a share of 1/ε∞ = 0.151 of exact exchange (with ε∞ from r²SCAN in our DFT code); the meta-GGA r²SCAN; or the GGA PBEsol. With less exact exchange a trapped carrier tends to spread further. The cell has 160 sites, on r²SCAN's lattice from our DFT code, with the Γ point alone, a cutoff of 405 eV and the PAW files Al_GW, C, Mg_pv and Si_GW. The starting structure and the spin came from an earlier search over sites, shapes and spins, in r²SCAN and HSE06 in our DFT code. HSE06 relaxed it at that spin, aiming at forces under 0.05 eV/Å. Each method was then made self-consistent at that one structure and spin, from HSE06's orbitals. To show the one k-point's error, which is probably smaller in the hybrids, PBEsol was also run on a 2×2×2 Monkhorst–Pack mesh. The contact term includes VASP's perturbative term for the core's polarisation at C, which VASP finds with a GGA's potential in every method. It leaves out the frozen core's polarisation at Al, Mg and Si. The calculation is scalar-relativistic, with no spin–orbit coupling, and so has no g shift and no orbital term. It has no vibrations either. Nuclear spins, moments and abundances are from EasySpin's table, after Stone (IAEA INDC(NDS)-0658 and 0650).", "lab_check": "For nuclei other than transition-metal guests' own, the method passed its check against 73 measured couplings of 45 centres: HSE06's median error in a coupling's size was 7%, with 65 within 30%. DD-PBE0's was 7%, r²SCAN's 10% and PBEsol's 19%. HSE06's median error in 16 measured quadrupole couplings' sizes was 8%, and 58 of 71 centres had the point group of their source's model. Signs weren't checked, and many of the measured values were read from abstracts or from others' tables. Another 8 measured centres have no finished calculation.", "known_error": "In tests in HSE06 on a few centres, the largest coupling of the atom with the most spin changed by up to 7% in a cell twice as large (5 centres, in SiC, AlN, Si₃N₄ and HfO₂), by up to 3% with a higher cutoff and finer grids (9 centres), and by under 1% when relaxed further (10). In the first two of those tests, weaker couplings changed by up to 11% and 6%. All of those were at the Γ point. For five more centres in smaller cells of InGaZnO₄, In₂O₃ and ZnO, three of them at a mean-value point, the higher cutoff and finer grids changed none by over 4%. In narrower gaps the spin reaches further, and the errors are larger: for Se⁺ in Si, in PBEsol, 512 sites on a mesh changed the nearest Si's coupling by about 20%, and a weaker one by over a factor of two. Each PAW file was tested on a few small radicals or free ions, against all-electron X2C in PySCF in the same functional, with the coupling's operator by our own code. Each isotope below has VASP's error in a for the worst test with s-like spin, and for the worst with pure p or d spin, whose a comes from polarisation alone, where there was such a test. Those errors are percentages of the all-electron HSE06 value, and a positive one lies on the side away from zero. With p or d spin, much of r²SCAN's and PBEsol's difference from HSE06 in a is this error in the core's treatment, so b and the atoms' spins compare the functionals more fairly. The field gradients weren't tested in that way. Quadrupole couplings of B, Zn, Ga, Ge and In may be somewhat off. Searching 61 defects again, with three times the random moves, found a lower state at 7 of their 183 stable charges (4%).", "definitions": "Couplings are for H = S·A·I, with the state's whole spin S, and include the sign of the isotope's magnetic moment. The isotropic part a is the contact term. The axial part b is half of the dipolar principal value of largest size, so an axial tensor has a + 2b along its axis and a − b across it. At g = 2, 28.0 MHz splits a line by 1 mT. Vzz is the electric field gradient's principal value of largest size, and η is |Vxx − Vyy|/|Vzz|. In the methods other than HSE06, b and Vzz are from the principal values whose axes lie nearest to HSE06's. An atom's spin is the net spin, in electrons, of all the space that is nearer to it than to any other atom, so a vacancy's is shared among its neighbours. The parts by angular momentum are those within its PAW sphere, which misses much of a diffuse orbital and can take in some of a neighbour's. Places are in Å from the defect's middle. They and the axes are in the Cartesian frame of the primitive cell below. A small v is a vacancy.", "notes": ["Another state, with Sz = 0, was relaxed too, and in HSE06 lies 0.04 eV above this one. That one has opposed spins, and so is a mixture of spin states, whose own energies usually lie further apart.", "The quadrupole coupling of Al may be somewhat too small, through its PAW file."], "structure_in_HSE06": {"in_words": "One Al lies on a 4-fold site of Si, with 4 C at 1.96 to 1.99 Å. One Mg lies on a 4-fold site of Si, with 4 C at 2.06 to 2.15 Å. Those two atoms are 3.09 Å apart.", "atoms_as_element_x_y_z_spin": ["Al 0.01 0.91 1.25 0.01", "Mg -0.01 -0.91 -1.25 0.11", "C 0.01 -1.01 0.88 0.58", "C -1.62 1.79 0.60 0.00", "C 1.64 1.80 0.60 0.00", "C 0.01 0.85 3.24 0.07", "C -1.69 -1.88 -1.93 0.11", "C 1.70 -1.87 -1.94 0.11", "C 0.01 1.12 -1.97 0.51"]}, "spin_on_all_atoms_by_element": {"HSE06": {"Al": 0.01, "C": 1.83, "Mg": 0.11, "Si": 0.05}, "DD-PBE0": {"Al": 0.01, "C": 1.81, "Mg": 0.11, "Si": 0.07}, "r²SCAN": {"Al": 0.01, "C": 1.84, "Mg": 0.11, "Si": 0.04}, "PBEsol": {"Al": 0.02, "C": 1.76, "Mg": 0.1, "Si": 0.12}, "PBEsol on the mesh": {"Al": 0.02, "C": 1.75, "Mg": 0.1, "Si": 0.13}}, "isotopes": {"²⁷Al": {"I": "5/2", "γ/2π_MHz/T": 11.103, "Q_barn": 0.1466, "natural_abundance_percent": 100.0, "tests_on_radicals": {"with s-like spin": {"all_electron_a_in_HSE06_MHz": 640, "VASP's_error_percent": {"HSE06": -1, "r²SCAN": -5, "PBEsol": 0}}, "with pure p spin": {"all_electron_a_in_HSE06_MHz": -118, "VASP's_error_percent": {"HSE06": 4, "r²SCAN": 11, "PBEsol": -4}}, "VASP's_error_in_b_in_HSE06_percent": 0}}, "²⁵Mg": {"I": "5/2", "γ/2π_MHz/T": -2.608, "Q_barn": 0.199, "natural_abundance_percent": 10.0, "tests_on_radicals": {"with s-like spin": {"all_electron_a_in_HSE06_MHz": -177, "VASP's_error_percent": {"HSE06": 0, "r²SCAN": -6, "PBEsol": 0}}, "VASP's_error_in_b_in_HSE06_percent": 1}}, "¹³C": {"I": "1/2", "γ/2π_MHz/T": 10.708, "natural_abundance_percent": 1.07, "tests_on_radicals": {"with s-like spin": {"all_electron_a_in_HSE06_MHz": 288, "VASP's_error_percent": {"HSE06": 1, "r²SCAN": 9, "PBEsol": 5}}, "with pure p spin": {"all_electron_a_in_HSE06_MHz": 83.2, "VASP's_error_percent": {"HSE06": 5, "r²SCAN": 40, "PBEsol": 19}}, "VASP's_error_in_b_in_HSE06_percent": 3}}, "²⁹Si": {"I": "1/2", "γ/2π_MHz/T": -8.465, "natural_abundance_percent": 4.6832, "tests_on_radicals": {"with s-like spin": {"all_electron_a_in_HSE06_MHz": -416, "VASP's_error_percent": {"HSE06": 1, "r²SCAN": -5, "PBEsol": 2}}, "with pure p spin": {"all_electron_a_in_HSE06_MHz": -145, "VASP's_error_percent": {"HSE06": 3, "r²SCAN": -15, "PBEsol": 8}}, "VASP's_error_in_b_in_HSE06_percent": -1}}}, "about_the_shells": "No symmetry was imposed on the runs. The approximate point group has those of the crystal's operations that keep the nearby atoms within 0.07 Å (0.2 Å in a flexible network, if its bonds match), and the main spins and their couplings within 15%, in HSE06 or on a mesh if one was run. Spins and tensors are averaged over it, since the supercell and its k-point often have less symmetry than the defect. Where they split like nuclei by more than that, the group found is too low. A shell is the nuclei of one element that lie about as far from the defect's middle and whose principal values match within about 5% of the largest, by symmetry or by chance. Its values are their mean, and its place, neighbours and axis are those of one of them. Only the defect's own atoms, those with the most spin and the most strongly coupled are given, and none that lies nearly as close to the defect's image in the next cell. The values are for one frozen structure, whose spin can be gathered on fewer atoms than ESR finds. A real centre that hops or tunnels between like distortions shows their average, and one on another of the host's sites may differ.", "approximate_point_group": "Cs", "shells": [{"nucleus": "²⁷Al", "count": 1, "role": "the defect's own", "place_Å": "0.01 0.91 1.25", "from_the_nearest_atom_with_the_most_spin_Å": 1.96, "neighbours": "4 C at 1.96 to 1.99 Å", "spin_on_each_atom": {"HSE06": 0.011, "DD-PBE0": 0.012, "r²SCAN": 0.009, "PBEsol": 0.015, "PBEsol on the mesh": 0.016}, "spin_in_its_sphere_in_HSE06": {"s": -0.003, "p": 0.002, "d": 0.008}, "isotropic_a_MHz": {"HSE06": -13.6, "DD-PBE0": -12.4, "r²SCAN": -12.8, "PBEsol": -8.62, "PBEsol on the mesh": -8.87}, "axial_b_MHz": {"HSE06": 1.64, "DD-PBE0": 1.58, "r²SCAN": 1.5, "PBEsol": 1.4, "PBEsol on the mesh": 1.52}, "principal_values_in_HSE06_MHz": [-15.3, -15.2, -10.3], "axis_of_b_in_HSE06": "0.00 0.95 0.31", "quadrupole_coupling_eQVzz/h_MHz": {"HSE06": 4.58, "DD-PBE0": 4.64, "r²SCAN": 4.53, "PBEsol": 4.73, "PBEsol on the mesh": 4.65}, "η_in_HSE06": 0.12}, {"nucleus": "²⁵Mg", "count": 1, "role": "the defect's own", "place_Å": "-0.01 -0.91 -1.25", "from_the_nearest_atom_with_the_most_spin_Å": 2.13, "neighbours": "4 C at 2.06 to 2.15 Å", "spin_on_each_atom": {"HSE06": 0.111, "DD-PBE0": 0.107, "r²SCAN": 0.106, "PBEsol": 0.096, "PBEsol on the mesh": 0.103}, "spin_in_its_sphere_in_HSE06": {"s": -0.004, "p": 0.037, "d": 0.014}, "isotropic_a_MHz": {"HSE06": 5.37, "DD-PBE0": 4.84, "r²SCAN": 3.27, "PBEsol": 2.04, "PBEsol on the mesh": 1.66}, "axial_b_MHz": {"HSE06": 1.8, "DD-PBE0": 1.66, "r²SCAN": 1.7, "PBEsol": 1.34, "PBEsol on the mesh": 1.3}, "principal_values_in_HSE06_MHz": [8.97, 4.48, 2.67], "axis_of_b_in_HSE06": "1.00 0.00 0.00", "quadrupole_coupling_eQVzz/h_MHz": {"HSE06": -14.0, "DD-PBE0": -12.8, "r²SCAN": -12.8, "PBEsol": -10.1, "PBEsol on the mesh": -10.1}, "η_in_HSE06": 0.43}, {"nucleus": "¹³C", "count": 1, "role": "the one with the most spin in HSE06", "place_Å": "0.01 -1.01 0.88", "neighbours": "2 Si at 1.82 to 1.83 Å, 1 Al at 1.96 Å and 1 Mg at 2.13 Å", "spin_on_each_atom": {"HSE06": 0.584, "DD-PBE0": 0.548, "r²SCAN": 0.56, "PBEsol": 0.456, "PBEsol on the mesh": 0.477}, "spin_in_its_sphere_in_HSE06": {"s": 0.016, "p": 0.31}, "isotropic_a_MHz": {"HSE06": 21.2, "DD-PBE0": 17.8, "r²SCAN": 41.0, "PBEsol": 14.2, "PBEsol on the mesh": 15.1}, "core's_part_of_a_in_HSE06_MHz": -31.5, "axial_b_MHz": {"HSE06": 26.3, "DD-PBE0": 24.6, "r²SCAN": 25.9, "PBEsol": 19.3, "PBEsol on the mesh": 20.3}, "principal_values_in_HSE06_MHz": [73.8, -6.52, -3.57], "axis_of_b_in_HSE06": "0.00 0.20 0.98"}, {"nucleus": "¹³C", "count": 1, "place_Å": "0.01 1.12 -1.97", "from_the_nearest_atom_with_the_most_spin_Å": 3.55, "neighbours": "3 Si at 1.86 to 1.87 Å and 1 Mg at 2.15 Å", "spin_on_each_atom": {"HSE06": 0.512, "DD-PBE0": 0.468, "r²SCAN": 0.473, "PBEsol": 0.372, "PBEsol on the mesh": 0.37}, "spin_in_its_sphere_in_HSE06": {"s": 0.016, "p": 0.276}, "isotropic_a_MHz": {"HSE06": 22.3, "DD-PBE0": 18.2, "r²SCAN": 36.6, "PBEsol": 13.0, "PBEsol on the mesh": 13.0}, "core's_part_of_a_in_HSE06_MHz": -28.4, "axial_b_MHz": {"HSE06": 24.2, "DD-PBE0": 22.3, "r²SCAN": 23.1, "PBEsol": 17.2, "PBEsol on the mesh": 17.2}, "principal_values_in_HSE06_MHz": [70.7, -2.09, -1.76], "axis_of_b_in_HSE06": "0.00 0.96 -0.28"}, {"nucleus": "¹³C", "count": 2, "place_Å": "1.70 -1.87 -1.94", "from_the_nearest_atom_with_the_most_spin_Å": 3.4, "neighbours": "3 Si at 1.82 to 1.84 Å and 1 Mg at 2.08 Å", "spin_on_each_atom": {"HSE06": 0.112, "DD-PBE0": 0.117, "r²SCAN": 0.114, "PBEsol": 0.118, "PBEsol on the mesh": 0.121}, "spin_in_its_sphere_in_HSE06": {"s": 0.004, "p": 0.064}, "isotropic_a_MHz": {"HSE06": 6.91, "DD-PBE0": 5.83, "r²SCAN": 9.22, "PBEsol": 4.42, "PBEsol on the mesh": 5.18}, "core's_part_of_a_in_HSE06_MHz": -6.56, "axial_b_MHz": {"HSE06": 5.31, "DD-PBE0": 5.45, "r²SCAN": 5.4, "PBEsol": 5.14, "PBEsol on the mesh": 5.37}, "principal_values_in_HSE06_MHz": [17.5, 2.21, 0.98], "axis_of_b_in_HSE06": "0.68 -0.65 -0.35"}, {"nucleus": "¹³C", "count": 1, "place_Å": "0.01 0.85 3.24", "from_the_nearest_atom_with_the_most_spin_Å": 3.01, "neighbours": "3 Si at 1.85 to 1.86 Å and 1 Al at 1.99 Å", "spin_on_each_atom": {"HSE06": 0.068, "DD-PBE0": 0.072, "r²SCAN": 0.072, "PBEsol": 0.079, "PBEsol on the mesh": 0.083}, "spin_in_its_sphere_in_HSE06": {"s": 0.004, "p": 0.039}, "isotropic_a_MHz": {"HSE06": 9.33, "DD-PBE0": 8.54, "r²SCAN": 10.8, "PBEsol": 7.12, "PBEsol on the mesh": 7.57}, "core's_part_of_a_in_HSE06_MHz": -3.87, "axial_b_MHz": {"HSE06": 3.59, "DD-PBE0": 3.79, "r²SCAN": 3.82, "PBEsol": 3.93, "PBEsol on the mesh": 4.1}, "principal_values_in_HSE06_MHz": [16.5, 5.83, 5.64], "axis_of_b_in_HSE06": "0.00 0.26 0.97"}, {"nucleus": "²⁹Si", "count": 2, "place_Å": "1.58 -1.84 1.28", "from_the_nearest_atom_with_the_most_spin_Å": 1.82, "neighbours": "4 C at 1.82 to 1.90 Å", "spin_on_each_atom": {"HSE06": 0.005, "DD-PBE0": 0.007, "r²SCAN": 0.003, "PBEsol": 0.011, "PBEsol on the mesh": 0.011}, "spin_in_its_sphere_in_HSE06": {"s": -0.003, "p": -0.008, "d": 0.011}, "isotropic_a_MHz": {"HSE06": 14.7, "DD-PBE0": 13.1, "r²SCAN": 13.9, "PBEsol": 9.66, "PBEsol on the mesh": 9.74}, "axial_b_MHz": {"HSE06": 0.3, "DD-PBE0": 0.25, "r²SCAN": 0.29, "PBEsol": 0.12, "PBEsol on the mesh": 0.14}, "principal_values_in_HSE06_MHz": [15.3, 14.6, 14.3], "axis_of_b_in_HSE06": "-0.08 0.22 0.97"}, {"nucleus": "²⁹Si", "count": 2, "place_Å": "-1.58 1.77 -1.25", "from_the_nearest_atom_with_the_most_spin_Å": 3.84, "neighbours": "4 C at 1.85 to 1.89 Å", "spin_on_each_atom": {"HSE06": 0.003, "DD-PBE0": 0.005, "r²SCAN": 0.002, "PBEsol": 0.009, "PBEsol on the mesh": 0.009}, "spin_in_its_sphere_in_HSE06": {"s": -0.003, "p": -0.004, "d": 0.01}, "isotropic_a_MHz": {"HSE06": 14.2, "DD-PBE0": 12.3, "r²SCAN": 12.8, "PBEsol": 8.53, "PBEsol on the mesh": 7.78}, "axial_b_MHz": {"HSE06": -0.51, "DD-PBE0": -0.53, "r²SCAN": -0.54, "PBEsol": -0.48, "PBEsol on the mesh": -0.41}, "principal_values_in_HSE06_MHz": [15.0, 14.3, 13.1], "axis_of_b_in_HSE06": "0.70 -0.70 -0.09"}], "zero_field_splitting": {"about": "It's for H = D(Sz² − S(S+1)/3) + E(Sx² − Sy²), and has only the electrons' magnetic dipole interaction, in one spin-polarised determinant. That leaves out spin–orbit coupling, which matters beside heavier atoms, or where two spins share one atom or a diatomic. It isn't corrected for spin contamination, which can change it by tens of per cent. A D or an E under about 150 MHz can be wholly the supercell's, and where E is near D/3, D's sign means little. Unless symmetry makes it zero, a small E beside a large D is rough, and is given only as a bound. It missed its check against 8 measured centres in diamond, SiC and h-BN: HSE06's median error in D's size was 42%, with 6 too large, and PBEsol's was 23%.", "D_MHz": {"HSE06": 1868, "DD-PBE0": 1679, "r²SCAN": 1884, "PBEsol": 1410}, "axis_in_HSE06": "1.00 0.00 0.00"}, "agreement_between_methods": {"about": "Each is against HSE06. The overlap is 1 − Σ|s − s′|/Σ(|s| + |s′|) over all atoms, and is 1 where their spins are the same. The counts and the mean are over the shells above that have a principal value of 5 MHz or more in HSE06, and the mean is of the changes' sizes, in the principal value whose axis lies nearest to that of HSE06's largest.", "DD-PBE0": {"overlap_of_the_atoms'_spins": 0.96, "shells_with_the_same_sign_of_a": "8 of 8", "same_strongest_shell": true, "mean_change_in_the_largest_principal_value_percent": 8}, "r²SCAN": {"overlap_of_the_atoms'_spins": 0.96, "shells_with_the_same_sign_of_a": "8 of 8", "same_strongest_shell": true, "mean_change_in_the_largest_principal_value_percent": 14}, "PBEsol": {"overlap_of_the_atoms'_spins": 0.86, "shells_with_the_same_sign_of_a": "8 of 8", "same_strongest_shell": true, "mean_change_in_the_largest_principal_value_percent": 30}}, "host_crystal": {"space_group": "P6_3mc", "primitive_cell_Å": ["3.0779 0.0000 0.0000", "-1.5390 2.6655 0.0000", "0.0000 0.0000 10.0772"], "supercell_matrix": [[0, 4, 0], [2, -1, -1], [-5, -2, 0]], "nearest_image_Å": 12.3}, "run_times": ["a rough start in PBEsol or PBEsol+U, an HSE06 relaxation, and the couplings in HSE06 and then in the three other methods, and in PBEsol on a mesh, in VASP (160 atoms): 4,754 s on 16 vCPUs (AMD EPYC).", "a rough start in PBEsol or PBEsol+U and an HSE06 relaxation of the other state, in VASP (160 atoms): 1,859 s on 16 vCPUs (AMD EPYC)."]}